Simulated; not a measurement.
{"formula": "TiAuZn", "space_group": "P6_3/mmc", "property": "orbital make-up of the electronic states", "method": {"name": "r²SCAN, with Löwdin's projections of the states", "program": "our DFT code", "known_error": "In our tests on 61 crystals, our DFT code and VASP agreed within 0.05 eV on a centre and 1 point on a share nine times in ten, but another choice of orbitals often changes a share by 10 to 60% of itself, and typically moves a centre by 0.1 eV, or by 0.3 for an early metal's d and 0.7 for a metal's p."}, "notes": ["Our DFT code projects the states on free atoms' orbitals, made orthogonal by Löwdin's method, and our own script averages over energy, so counts and shares are approximate.", "A shell's centre is the mean energy of the middle 80% of its filled states, over all its element's atoms, and its marks are the means around their 10% and 90% points. Its count includes its share of the bonds, so a formally empty shell has one too.", "In our tests against measurement (in arXiv:1505.05245 and arXiv:2007.11150), r²SCAN put the d states of Zn and Cd 1.6 to 3.2 eV too high.", "Energies are from the Fermi level, and states are counted down to −12 eV, or −17 for Ti 3d and Zn 3d. A shell may have gaps between its marks, so its centre is a mean and needn't be a level. Weight in a distant band can pull a mark far out, and the centre too.", "Densities of states are of both spins, and are converged to about 5%, except beside narrow peaks and in dips. Those at the Fermi level are averaged over about 0.1 eV, so beside a steep edge they take in its tail.", "The rest of the states lies in shells that aren't named, such as most elements' outer s, or in no orbital, as between the atoms. Most metals' empty p shells aren't projected on, so their neighbours' counts and shares take in part of that weight.", "These states are calculated without spin–orbit coupling, which would split Au 5d."], "caution": "The crystal's structure or ground state is in some doubt; see the notes after the results.", "values": {"filled_shells": {"Ti 3d": {"electrons_per_atom": 3.0, "centre_eV": -1.77, "lower_mark_eV": -5.7, "upper_mark_eV": -0.3}, "Au 5d": {"electrons_per_atom": 9.6, "centre_eV": -5.42, "lower_mark_eV": -7.1, "upper_mark_eV": -4.3}, "Zn 3d": {"electrons_per_atom": 9.9, "centre_eV": -7.64, "lower_mark_eV": -7.9, "upper_mark_eV": -6.5}}, "states_at_the_fermi_level_per_eV_per_atom": 0.52, "mean_states_per_eV_per_atom_in_ranges_from_the_fermi_level": {"−1.5 to 0 eV": 0.63, "−0.3 to 0 eV": 0.57, "0 to 0.3 eV": 0.72, "0 to 1.5 eV": 0.97}, "shares_at_the_fermi_level_percent": {"Ti 3d": 71, "Au 5d": 5, "Zn 3d": 1, "the rest": 23}, "states_at_the_fermi_level_per_eV_per_atom_of_its_element": {"Ti 3d": 1.11, "Au 5d": 0.078, "Zn 3d": 0.01}}, "structure": {"cell": {"a": 4.431, "c": 5.586}, "sites": [["Ti", "2a", 0, 0, 0], ["Au", "2c", "1/3", "2/3", 0.25], ["Zn", "2d", "1/3", "2/3", 0.75]], "relaxed_in": "r²SCAN", "starting_structure": "a guess, made by putting other elements into another crystal's structure, and relaxing or resizing it with learned potentials"}, "ground_state": {"method": "r²SCAN", "program": "our DFT code", "energy_above_hull_meV_per_atom": 0, "magnetic_order": "antiferromagnetic"}, "notes_on_the_results": {"notes": ["Within 1.5 eV of the Fermi level the density of states, per eV and atom and averaged over about 0.1 eV, is highest (1.19) at +1.15 eV. Within 1.5 eV of the Fermi level it is lowest (0.37) at −0.50 eV.", "The remaining notes are on the crystal's structure and ground state.", "Only some starts reach its moments, and DFT often gives such a metal moments that the real one lacks, so this one's may not be real.", "In its magnetic order, a distortion shifts atoms by up to 0.03 Å, which is averaged out in the structure that is given."]}, "run_times": {"this_property": ["Our DFT code, r²SCAN single point with density of states (12 atoms, 9×9×9 k-mesh, 17×17×17 k-mesh for the density of states, spin-polarised): 3.6 min on 16 vCPUs (AMD EPYC)."]}}